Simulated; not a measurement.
{"formula": "Ag2SF", "space_group": "Imma", "property": "optical response and colour of a metal", "method": {"name": "r²SCAN", "program": "dft", "known_error": "In our tests on 21 metals, its reflectance near 633 nm missed the measured one by 4 percentage points in the median, but by 19 to 28 in copper, TiN and AuAl₂, and in an earlier test by 38 in VN."}, "notes": ["The spectrum is that of independent particles, without local fields or spin–orbit coupling. The free electrons' damping isn't calculated, but taken as 0.1 eV. The transitions between bands are smeared by 0.1 eV, and their lifetimes, which would smooth peaks and dips, are left out.", "A reflectance is a flat surface's at normal incidence, and the colour is that of its mirror reflection in daylight. They and ε are means over polarisations. The film is free-standing and has that mean ε, and the sunlight is AM1.5G. The sphere is far smaller than the wavelength, and a value for a range is a mean over photon energy. The dip is the lowest clear local minimum from 390 to 750 nm, and its place is only rough.", "r²SCAN puts the filled d bands of Ag too high, so any transitions from them begin too low, in a true metal by some tenths of an eV.", "The lowest plasmon is taken as the first energy at which ε₁ rises through zero with an ε₂ under 2, or under 5 if that zero is sharp. The strongest peak of energy loss can lie far higher."], "values": {"unscreened_plasma_energy_of_free_electrons_eV": 3.32, "least_unscreened_plasma_energy_over_polarisations_eV": 1.9, "polarisation_of_plasmon_and_onset": "along a", "lowest_plasmon_eV": 2.36, "interband_onset_eV": null, "width_of_clear_window_above_plasmon_eV": 0.52, "reflectance_percent": {"450 nm": 17, "550 nm": 33, "633 nm": 45, "650 nm": 49}, "permittivity_at_633_nm": {"ε1": -2.3, "ε2": 4.5}, "dip_in_reflectance": {"wavelength_nm": 410, "reflectance_percent": 15}, "interband_ε2": {"0.5 eV": 6.5, "0.75 eV": 15, "1 eV": 18, "1.25 eV": 13, "1.5 eV": 7.3, "2 eV": 4.0, "3 eV": 1.7, "5 eV": 5.2}, "plasmonic_quality_−ε1/ε2_at_633_nm": 0.51, "colour_CIELAB": {"L*": 63, "a*": 10, "b*": 25, "C*": 27}, "sunlight_absorbed_by_an_opaque_piece_percent": 55, "daylight_through_a_10_nm_film_percent": 72, "width_of_hyperbolic_range_eV": 0.16, "absorption_of_a_small_sphere_in_water_um2_per_um3": {"400 to 700 nm": 25, "700 to 1350 nm": 14}, "mean_interband_ε2_from_800_to_2500_nm": 14}, "structure": {"cell": {"a": 5.13, "b": 5.166, "c": 9.824}, "sites": [["Ag", "4e", 0, 0.25, 0.1157], ["Ag", "4e", 0, 0.25, 0.6392], ["S", "4e", 0, 0.25, 0.3711], ["F", "4e", 0, 0.25, 0.8838]], "relaxed_in": "r²SCAN", "starting_structure": "a calculated one from the Alexandria database"}, "ground_state": {"method": "r²SCAN", "program": "dft", "energy_above_hull_meV_per_atom": 9, "magnetic_order": "none"}, "notes_on_the_results": {"notes": ["The free electrons' plasma energy is 3.32 eV (4.5 along a, 3.1 along b and 1.9 along c). The plasmon is given for light polarised along a, where the crystal conducts best. With the transitions between bands, the lowest plasmon lies at 2.36 eV, where that polarisation's ε₁ rises through zero and ε₂, with the free electrons' part, is 0.39. By axis, the lowest plasmons are: 2.36 eV along a, 1.99 eV (a zero at 0.84 eV is too damped) along b and none under 8 eV (a zero at 0.34 eV is too damped) along c.", "Up to 8 eV, the mean ε₂ of the transitions between bands has local peaks of 19 at 0.9 eV, 6.1 at 4.4 eV and 6.6 at 5.2 eV. For light polarised along a, the ε₂ of the transitions between bands is already over 1 at 0.3 eV, the lowest energy that is looked at, so no onset is given. But it falls under 1 higher up. Counting only energies below 5 eV, it stays there longest from 2.13 eV, and that stretch ends at 2.89 eV. It stays under 1 from the plasmon up to 2.89 eV, which is a clear window of 0.52 eV.", "At 633 nm, by axis, ε is −3.5 + 2.4i along a, −0.27 + 1.5i along b and −3.1 + 9.6i along c. Depending on the polarisation, it reflects 62% along a, 23% along b and 50% along c, a contrast of 40 points by the unrounded values.", "Between 0.5 and 5 eV, a small sphere of it in water absorbs with its most prominent peak at 2.05 eV, where its cross-section for each volume is 51 μm² per μm³ and ε is −2.9 + 1.7i for the polarisation that absorbs most. The sphere's plasmon needs ε₁ near −3.5 and a small ε₂.", "From 0.39 eV to 0.55 eV the crystal is hyperbolic: ε₁ is negative for one polarisation and positive for another, and in both larger in size than ε₂. The loss matters least at 0.44 eV, where ε is −87 + 23i along a, −37 + 11i along b and 24 + 11i along c. Its lower end is set by the positive ε₁, and just beyond it ε is 9.9 + 10i along c. Its upper end is set by the positive ε₁, and just beyond it ε is 31 + 32i along c."]}, "run_times": {"this_property": ["r²SCAN single point with independent-particle optics (8 atoms, 432 k-points, 92 bands, k·p interpolation between the k-points): 65 s on 4 vCPUs (AMD EPYC)."]}}